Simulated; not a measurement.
{"formula": "Ca4Mg4Fe3H22", "space_group": "P-43m", "property": "infrared spectrum", "method": {"name": "r²SCAN, from the harmonic vibrations at Γ and the Born charges", "program": "dft", "known_error": "In our tests of r²SCAN on 200 measured infrared and Raman lines of 41 crystals, half of the frequencies were within 1.6% and nine in ten within 7%, soft ones worst, but no intensity was compared with a measurement."}, "notes": ["Only a few kinds of bond are examined in naming a mode's motion, so it may also stretch others.", "The lines are at their harmonic, transverse frequencies. Stability away from Γ wasn't calculated. Intensities are areas, averaged over directions and for a mole of the formula as it's written. A relative one has the largest as 100, and is null where symmetry forbids the line. Only the main shares of the kinetic energy are given.", "The remaining notes are on the crystal's structure and ground state.", "The gap in r²SCAN is typically 20 to 30% too narrow, by our tests."], "caution": "Some of these results are doubtful; see the notes after them.", "values": {"infrared_active_lines": 15, "strongest_line_cm-1": 892, "its_intensity_km_per_mol": 6647, "total_intensity_km_per_mol": 26212, "highest_polar_longitudinal_frequency_cm-1": 1768, "lines": [{"frequency_cm-1": 36, "symmetry": "T1", "relative_intensity": null, "raman_active": false, "kinetic_energy": "Fe 49%, H 46%", "motion": "shifts FeH₆ groups"}, {"frequency_cm-1": 138, "symmetry": "T1", "relative_intensity": null, "raman_active": false, "kinetic_energy": "Ca 50%, Mg 49%"}, {"frequency_cm-1": 154, "symmetry": "T2", "relative_intensity": 22, "raman_active": true, "kinetic_energy": "Ca 67%, Mg 19%"}, {"frequency_cm-1": 162, "symmetry": "E", "relative_intensity": null, "raman_active": true, "kinetic_energy": "Ca 65%, Mg 35%"}, {"frequency_cm-1": 187, "symmetry": "T2", "relative_intensity": 46, "raman_active": true, "kinetic_energy": "Ca 47%, Fe 39%"}, {"frequency_cm-1": 193, "symmetry": "A1", "relative_intensity": null, "raman_active": true, "kinetic_energy": "Ca 80%, Mg 20%"}, {"frequency_cm-1": 210, "symmetry": "T2", "relative_intensity": 4, "raman_active": true, "kinetic_energy": "Mg 54%, Ca 26%, Fe 18%"}, {"frequency_cm-1": 212, "symmetry": "T1", "relative_intensity": null, "raman_active": false, "kinetic_energy": "Ca 43%, Mg 38%"}, {"frequency_cm-1": 231, "symmetry": "T2", "relative_intensity": 5, "raman_active": true, "kinetic_energy": "Fe 61%, Mg 23%", "motion": "shifts FeH₆ groups"}, {"frequency_cm-1": 300, "symmetry": "T2", "relative_intensity": 0, "raman_active": true, "kinetic_energy": "Mg 70%, Ca 16%"}, {"frequency_cm-1": 308, "symmetry": "E", "relative_intensity": null, "raman_active": true, "kinetic_energy": "Mg 65%, Ca 35%"}, {"frequency_cm-1": 332, "symmetry": "T1", "relative_intensity": null, "raman_active": false, "kinetic_energy": "H 56%, Fe 31%"}, {"frequency_cm-1": 340, "symmetry": "A1", "relative_intensity": null, "raman_active": true, "kinetic_energy": "Mg 79%, Ca 20%"}, {"frequency_cm-1": 488, "symmetry": "T2", "relative_intensity": 3, "raman_active": true, "kinetic_energy": "H 88%", "motion": "turns FeH₆ groups"}, {"frequency_cm-1": 509, "symmetry": "T1", "relative_intensity": null, "raman_active": false, "kinetic_energy": "H 99%", "motion": "turns FeH₆ groups"}, {"frequency_cm-1": 743, "symmetry": "T1", "relative_intensity": null, "raman_active": false, "kinetic_energy": "H 100%", "motion": "bends FeH₆ groups"}, {"frequency_cm-1": 774, "symmetry": "T2", "relative_intensity": 10, "raman_active": true, "kinetic_energy": "H 100%", "motion": "bends FeH₆ groups"}, {"frequency_cm-1": 799, "symmetry": "T1", "relative_intensity": null, "raman_active": false, "kinetic_energy": "H 99%"}, {"frequency_cm-1": 825, "symmetry": "T2", "relative_intensity": 2, "raman_active": true, "kinetic_energy": "H 96%", "motion": "bends FeH₆ groups"}, {"frequency_cm-1": 863, "symmetry": "T1", "relative_intensity": null, "raman_active": false, "kinetic_energy": "H 100%", "motion": "bends FeH₆ groups"}, {"frequency_cm-1": 892, "symmetry": "T2", "relative_intensity": 100, "raman_active": true, "kinetic_energy": "H 99%"}, {"frequency_cm-1": 927, "symmetry": "E", "relative_intensity": null, "raman_active": true, "kinetic_energy": "H 100%"}, {"frequency_cm-1": 948, "symmetry": "T1", "relative_intensity": null, "raman_active": false, "kinetic_energy": "H 98%", "motion": "bends FeH₆ groups"}, {"frequency_cm-1": 968, "symmetry": "T2", "relative_intensity": 2, "raman_active": true, "kinetic_energy": "H 99%", "motion": "bends FeH₆ groups"}, {"frequency_cm-1": 1036, "symmetry": "T2", "relative_intensity": 10, "raman_active": true, "kinetic_energy": "H 99%", "motion": "bends FeH₆ groups"}, {"frequency_cm-1": 1181, "symmetry": "T1", "relative_intensity": null, "raman_active": false, "kinetic_energy": "H 99%", "motion": "bends FeH₆ groups"}, {"frequency_cm-1": 1208, "symmetry": "T2", "relative_intensity": 0, "raman_active": true, "kinetic_energy": "H 99%", "motion": "bends FeH₆ groups"}, {"frequency_cm-1": 1307, "symmetry": "T2", "relative_intensity": 39, "raman_active": true, "kinetic_energy": "H 98%", "motion": "stretches Mg–H"}, {"frequency_cm-1": 1402, "symmetry": "A1", "relative_intensity": null, "raman_active": true, "kinetic_energy": "H 98%", "motion": "stretches Mg–H"}, {"frequency_cm-1": 1697, "symmetry": "T1", "relative_intensity": null, "raman_active": false, "kinetic_energy": "H 97%", "motion": "stretches Fe–H antisymmetrically"}, {"frequency_cm-1": 1704, "symmetry": "T2", "relative_intensity": 92, "raman_active": true, "kinetic_energy": "H 97%", "motion": "stretches Fe–H antisymmetrically"}, {"frequency_cm-1": 1741, "symmetry": "T2", "relative_intensity": 59, "raman_active": true, "kinetic_energy": "H 97%", "motion": "stretches Fe–H antisymmetrically"}, {"frequency_cm-1": 1773, "symmetry": "A2", "relative_intensity": null, "raman_active": false, "kinetic_energy": "H 100%", "motion": "stretches Fe–H antisymmetrically"}, {"frequency_cm-1": 1774, "symmetry": "E", "relative_intensity": null, "raman_active": true, "kinetic_energy": "H 100%", "motion": "stretches Fe–H"}, {"frequency_cm-1": 1810, "symmetry": "E", "relative_intensity": null, "raman_active": true, "kinetic_energy": "H 100%", "motion": "stretches Fe–H"}, {"frequency_cm-1": 1833, "symmetry": "A1", "relative_intensity": null, "raman_active": true, "kinetic_energy": "H 100%", "motion": "stretches Fe–H symmetrically"}, {"frequency_cm-1": 1848, "symmetry": "E", "relative_intensity": null, "raman_active": true, "kinetic_energy": "H 100%", "motion": "stretches Fe–H antisymmetrically"}, {"frequency_cm-1": 1894, "symmetry": "A1", "relative_intensity": null, "raman_active": true, "kinetic_energy": "H 100%", "motion": "stretches Fe–H antisymmetrically"}]}, "structure": {"cell": {"a": 6.635}, "sites": [["Ca", "4e", 0.2075, 0.2075, 0.2075], ["Mg", "4e", 0.711, 0.711, 0.711], ["Fe", "3c", 0, 0.5, 0.5], ["H", "4e", 0.8712, 0.8712, 0.8712], ["H", "6g", 0.2363, 0.5, 0.5], ["H", "12h", 0.263, 0.5, 0]], "relaxed_in": "r²SCAN", "starting_structure": "a calculated one from the Materials Project"}, "ground_state": {"method": "r²SCAN", "program": "dft", "energy_above_hull_meV_per_atom": 0, "magnetic_order": "none"}, "notes_on_the_results": {"notes": ["By symmetry, the optical modes are 5A1 + 6E, seen in Raman spectra alone; 15T2, seen in both Raman and infrared spectra; and A2 + 11T1, seen in neither.", "The second strongest line, at 1704 cm⁻¹, is 92% as strong as the strongest, so a small error could make them change places.", "The Born charges, as means over directions and each element's atoms, are 2.19 for Ca, 1.93 for Mg, −2.32 for Fe and −0.43 for H. A line's dipole needn't follow from the mean Born charges, since their principal values run from 1.41 to 2.19 for Mg and from −0.95 to −0.03 for H. A flat surface's strongest phonon polariton, at which the permittivity is −1, lies at 1761 cm⁻¹, and most of its motion is that of lines of higher frequency than the one at 892 cm⁻¹.", "The lowest vibration at Γ, at 36 cm⁻¹, is too near zero to tell whether the crystal would distort."]}, "run_times": {"this_property": ["r²SCAN DFPT Γ-point phonons, permittivity and Born charges with their ground state (33 atoms, 54 k-points, further k-points of its own for the field's response): 90 s on 16 vCPUs (AMD EPYC)."]}}